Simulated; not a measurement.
{"formula": "Mg6AuIn3", "space_group": "P2_1/m", "property": "relaxed structure and formation energy", "method": {"name": "r²SCAN", "program": "dft", "known_error": "On alloys and other crystals with few anions or none in our tests, it missed measured formation enthalpies by 0.05 eV per atom and volumes by 1.5% on average. Its competing phases and elements may have used any of our builds. Put on one zero, their energies agreed within 0.13 meV per atom in nine of ten, but about one magnetic run in fifty ended in another state."}, "notes": ["The values with spin–orbit coupling rest on a further run, with no atom moved. All the others leave it out.", "The hull is built from a list of measured and predicted phases of these elements, in the same method. Most of those were relaxed by a learned potential and then loosely by DFT, which in a few left the potential's cell as it was.", "In our tests the cohesive energies of 22 transition metals missed by 0.4 eV per atom on average, and a compound carries its elements' errors in proportion.", "The states at the Fermi level are averaged over about 0.1 eV.", "A label such as Mg1 counts that element's sites, in the structure's order.", "The formation energy is relative to hcp Mg, fcc Au and tetragonal In.", "Our list of phases has no other structure of this formula, so none was compared."], "structure": {"cell": {"a": 9.638, "b": 4.46, "c": 10.035, "beta": 93.2}, "sites": [["Mg", "2e", 0.0483, 0.25, 0.4024], ["Mg", "2e", 0.295, 0.25, 0.0105], ["Mg", "2e", 0.3477, 0.25, 0.3069], ["Mg", "2e", 0.4482, 0.25, 0.6094], ["Mg", "2e", 0.6146, 0.25, 0.165], ["Mg", "2e", 0.847, 0.25, 0.8017], ["Au", "2e", 0.5703, 0.25, 0.8662], ["In", "2e", 0.157, 0.25, 0.7135], ["In", "2e", 0.7441, 0.25, 0.4949], ["In", "2e", 0.9491, 0.25, 0.0977]], "relaxed_in": "r²SCAN", "before_relaxation": {"source": "a calculated one from the Alexandria database", "space_group": "P2_1/m", "cell": {"a": 9.743, "b": 4.482, "c": 10.188, "beta": 93.98}, "sites": [["Mg", "2e", 0.0469, 0.25, 0.4006], ["Mg", "2e", 0.2912, 0.25, 0.0111], ["Mg", "2e", 0.3454, 0.25, 0.3075], ["Mg", "2e", 0.4498, 0.25, 0.6084], ["Mg", "2e", 0.6083, 0.25, 0.16], ["Mg", "2e", 0.8505, 0.25, 0.8006], ["Au", "2e", 0.5748, 0.25, 0.8643], ["In", "2e", 0.1616, 0.25, 0.7157], ["In", "2e", 0.7444, 0.25, 0.4962], ["In", "2e", 0.9462, 0.25, 0.0963]]}}, "values": {"formation_energy_eV_per_atom": -0.219, "energy_above_hull_meV_per_atom": 36, "cohesive_energy_eV_per_atom": 2.31, "band_gap_eV": 0.0, "states_at_fermi_level_per_eV_per_atom": 0.35, "unenhanced_sommerfeld_coefficient_mJ_per_K2_per_mol_of_atoms": 0.82, "density_g_per_cm3": 5.3, "volume_Å3_per_atom": 21.53, "magnetic_order": "none", "formation_energy_with_spin_orbit_eV_per_atom": -0.226, "band_gap_with_spin_orbit_eV": 0.0, "states_at_fermi_level_with_spin_orbit_per_eV_per_atom": 0.35, "dimensions_of_bonding": 3, "is_polar": false, "nearest_neighbours_Å": {"Mg–Au": 2.77, "Mg–Mg": 2.99, "Mg–In": 3.05}, "neighbours": {"Mg1": "5 Mg (1 at 3.09, 2 at 3.14 and 2 at 3.23 Å) and 7 In at 3.12 to 3.24 Å [cuboctahedron]", "Mg2 and Mg5": "3 Au at 2.83 to 3.09 Å, 6 Mg at 2.99 to 3.37 Å and 4 In at 3.20 to 3.49 Å", "Mg3": "2 Au at 2.96 Å, 8 Mg at 2.99 to 3.13 Å and 2 In at 3.15 Å [cuboctahedron]", "Mg4": "1 Au at 2.77 Å, 4 In (3 at 3.05 and 1 at 3.13 Å) and 7 Mg at 3.06 to 3.32 Å [cuboctahedron]", "Mg6": "1 Au at 2.78 Å, 6 Mg (2 at 3.07, 2 at 3.23 and 2 at 3.27 Å) and 5 In at 3.08 to 3.18 Å [cuboctahedron]", "Au": "10 Mg at 2.77 to 3.09 Å", "In1": "8 Mg at 3.05 to 3.32 Å and 4 In (2 at 3.13 and 2 at 3.24 Å) [cuboctahedron]", "In2": "10 Mg at 3.05 to 3.47 Å and 2 In at 3.24 Å [cuboctahedron]", "In3": "8 Mg at 3.08 to 3.49 Å and 4 In (2 at 3.13 and 2 at 3.16 Å) [cuboctahedron]"}, "shortest_distances_of_other_pairs_Å": {"Au–Au": 3.8}, "lowest_mixture_of_other_formulas": [{"formula": "MgIn", "space_group": "P4/mmm", "share_of_atoms": 0.6, "formation_energy_eV_per_atom": -0.136, "structure_is_from": "the Materials Project"}, {"formula": "Mg3Au", "space_group": "P6_3cm", "share_of_atoms": 0.4, "formation_energy_eV_per_atom": -0.434, "structure_is_from": "the Materials Project"}], "energy_above_that_mixture_meV_per_atom": 36}, "notes_on_the_results": {"notes": ["DFT reaches this structure both by itself and after a learned potential has taken the relaxation's first steps. No distortion of lower symmetry was looked for, except any that an order of spins or orbitals brings, so the crystal may be unstable against one.", "No moments survive from a start with parallel spins."]}, "run_times": {"relaxation_and_ground_state": ["The learned potential PET-MAD, first guess at the structure, which DFT may not use (20 atoms): 12 s on 4 vCPUs (Intel Xeon).", "r²SCAN single point, 2 runs (20 atoms, 24 k-points, spin-polarised): 32 to 33 s each on 4 vCPUs (AMD EPYC).", "r²SCAN single point, 3 runs (20 atoms): from 10 s (84 k-points, light settings) to 44 s (210 k-points) on 16 vCPUs, summing to 66 s.", "r²SCAN relaxation, 3 runs (20 atoms): from 9 s (36 k-points, 4 steps) to 33 s (210 k-points, 5 steps) on 16 vCPUs (AMD EPYC), summing to 64 s.", "r²SCAN single point with band energies (20 atoms, 108 k-points, bands at 179 k-points): 31 s on 16 vCPUs (AMD EPYC).", "r²SCAN single point with density of states (20 atoms, 48 k-points, 384-point k-mesh for the density of states): 21 s on 16 vCPUs (AMD EPYC).", "r²SCAN+SOC single point with density of states (20 atoms, 48 k-points, 384-point k-mesh for the density of states): 63 s on 16 vCPUs (AMD EPYC).", "Together these used 70 vCPU-minutes."]}}